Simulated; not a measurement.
{"formula": "AgCuInGaTe4", "space_group": "I-4", "property": "point defect", "of": {"defect": "In on Ga's site"}, "method": {"name": "r²SCAN+rVV10 supercell at one k-point, searched from several starting structures in PBEsol, corrected for its size, and set against HSE06's band edges", "program": "VASP 6.6.1, with our DFT code for the band edges and the permittivity, and pydefect 0.10.1 for the correction", "known_error": "This sort of defect wasn't checked systematically, but donors' levels deeper than 0.1 eV were 0.4 eV from measured ones on average, and anion vacancies' 0.6 eV; formation energies were 0.5 eV off for Schottky and Frenkel pairs, nearly all in halides, and a like calculation of neutral oxygen vacancies was 0.8 eV off."}, "notes": ["Charges from +2 to −2 were calculated, in a supercell of 48 atoms whose images lie 11.6 Å apart. There, at one mean-value k-point, away from Γ, VASP relaxed 14 defect structures with PBEsol, and then, with r²SCAN+rVV10, the best at each charge that the defect held. A relaxation stops, often at its first step in the second functional, once it is predicted to gain under 4 meV more in the first or 8 meV in the second, and that gain is counted. One that runs out of steps may have up to 50 meV left. The size correction (after Kumagai and Oba) uses a static permittivity of 12.8 to 13.4 by axis.", "An electron that might trap itself beside it wasn't sought. Only the nearest neighbours are listed, so longer bonds may be left out.", "The remaining notes are on the crystal's structure and ground state.", "r²SCAN+rVV10 puts Cu's and Ag's filled d levels too high, so such a compound's gap is typically 0.6 to 1.1 eV too narrow, and can close.", "With spin–orbit coupling a gap in r²SCAN+rVV10 is usually too narrow, so it needn't be nearer the real one than the gap without."], "values": {"host_band_gap_eV": 1.1, "stable_charges": [0], "transition_levels": [], "formation_energy_with_fermi_level_at_valence_band_top_eV": {"0": 0.04}, "formation_energy_with_fermi_level_in_mid_gap_eV": 0.04, "growth_for_these_energies": {"favours_the_defect": "most", "chemical_potentials_from_elements_at_0_K_eV": {"In": -0.54, "Ga": -0.49}, "in_equilibrium_with": ["the phases into which the crystal would decompose, in its place", "solid CuGaTe₂ from the Materials Project", "solid CuInTe₂ from the Materials Project"]}, "opposite_growth": {"chemical_potentials_from_elements_at_0_K_eV": {"In": -0.56, "Ga": -0.46}, "in_equilibrium_with": ["the phases into which the crystal would decompose, in its place", "solid AgInTe₂ from the Materials Project", "solid AgGaTe₂ from the Materials Project"], "adds_to_formation_energy_eV": 0.05}}, "structure": {"cell": {"a": 6.256, "c": 12.25}, "sites": [["Ag", "2a", 0, 0, 0], ["Cu", "2c", 0, 0.5, 0.25], ["In", "2d", 0, 0.5, 0.75], ["Ga", "2b", 0, 0, 0.5], ["Te", "8g", 0.2241, 0.2581, 0.3744]], "relaxed_in": "r²SCAN+rVV10", "starting_structure": "a calculated one from the Materials Project"}, "ground_state": {"method": "r²SCAN+rVV10", "program": "our DFT code", "energy_above_hull_meV_per_atom": 5, "magnetic_order": "none"}, "notes_on_the_results": {"notes": ["Aligned by the mean electrostatic potential, HSE06's valence-band top lies 0.35 eV below r²SCAN+rVV10's, and its conduction-band bottom 0.18 eV above r²SCAN+rVV10's, whose gap is 0.57 eV with the supercell's settings. These values leave out spin–orbit coupling, which narrows the ground state's gap by 0.18 eV. Unless it is said below, a deep level stays put while those edges move, so its depth changes by that edge's shift.", "The defect is neutral at every Fermi level, with no level in the gap.", "At a charge of 0, it has 4 Te at 2.78 Å, where Ga had 4 Te at 2.63 Å.", "These energies put the crystal 5 meV per atom above its competing phases of other formulas, which is within the functional's error, so it is taken as level with them, which narrows the chemical potentials' range or fixes them."]}, "run_times": {"this_property": ["Our DFT code, r²SCAN single point, 2 runs (8 atoms): 13 s (36 k-points) and 27 s (144 k-points) on 4 vCPUs (Intel Xeon Platinum 8488C).", "Our DFT code, r²SCAN single point with band energies, 3 runs (8 atoms): from 14 s (5×5×5 k-mesh, bands at 3 k-points) to 46 s (75 k-points, bands at 4 k-points) on 4 vCPUs, summing to 1.7 min.", "Our DFT code, HSE06 single point with band energies (8 atoms, 75 k-points, bands at 1 k-point): 69 s on 16 vCPUs (Intel Xeon).", "Our DFT code, r²SCAN DFPT Γ-point phonons, permittivity and Born charges with their ground state (8 atoms, 144 k-points, further k-points of its own for the field's response): 2.8 min on 16 vCPUs (Intel Xeon).", "pydefect, finite-size charge corrections, 11 runs: 2 to 3 s each on 4 vCPUs, summing to 30 s.", "Its runs, timed or not, include those on the perfect crystal, and any on an element, but not those behind its hull of competing phases."]}}